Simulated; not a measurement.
{"material": "amorphous Si₀.₇Al₀.₃O₀.₇₄N₀.₇₄ on monolayer MoS₂", "family": "amorphous insulators on monolayer channels", "design": {"channel": "MoS2", "host": "Si", "guest": "Al", "share": 0.3, "nitrogen": 0.5}, "what": "band alignment of amorphous Si₀.₇Al₀.₃O₀.₇₄N₀.₇₄ and monolayer MoS₂, as the mean of 6 stacks", "method": "A stack is periodic, with one perfect trigonal prismatic sheet of 12 formula units between the two faces of a film of the insulator. The film was melted and quenched alone by the learned potential PET-MAD, with every mass set to 25 u, and four hydrogens on each face, which extra anions balance (two H₂O in an oxide). Restraints kept it within 21 Å, the anions apart, and each hydrogen on an anion near its face. That potential, with D3's dispersion, laid the sheet on the film and set the stack's height. Then r²SCAN+rVV10 relaxed its atoms for up to about eight steps at Γ, and r²SCAN at one other k-point lined up the sheet and the film's middle by the potentials at their atoms. The insulator's edges are medians over 6 cells of the glass alone, which PET-MAD quenched and r²SCAN relaxed. They are from PBE0 with 1/ε∞ of exact exchange, in one snapshot of PET-MAD's zero-point and 300 K vibrations. The sheet is cut from the 2H crystal, as r²SCAN+rVV10 relaxes that. Its edges are the free sheet's in HSE06, each moved as spin–orbit coupling moves r²SCAN's. The code is our DFT code, but for the crystal, the spin–orbit shifts and the glass's ε∞, which are VASP's. VASP is version 6.6.1, in our patched build r9 for the channel, and its unpatched build for the permittivity. Stacks and cells of the glass are tested by their structures, with limits of our own, and those that fail are left out of the means. A stack fails if its film flew apart in the melt, if its film is polarised, if it holds a molecule of N₂, or if it partly crystallised. A cell of the glass fails for either of the last two reasons, and also counts as partly crystallised if neighbouring cations' bond-order vectors q₆ overlap by over 0.5 on average. One with a bond between two anions is also run in r²SCAN on 2×2×2 k-points, and fails unless it has a gap of at least 0.5 eV there. Any that fail several tests are counted under only one. The method's own check against measurements was made without these tests. A film counts as polarised if its ions' formal charges, such as −2 for O, add up to a dipole of over 15 e Å, or if its potential varies by over 1 eV with depth. That potential is r²SCAN's at the atoms, less the bulk glass's, averaged over each of six layers 3 Å deep, and without the part that the two surfaces share in the median of this design's films. The optical permittivity is from r²SCAN in VASP.", "check_against_measurements": {"summary": "This method failed its check, against 20 barriers for holes by photoemission on MoS₂ and WS₂ of one or more layers. A change of insulator was 1.31 eV off (root mean square), where 0.5 was allowed and predicting no change gives 1.28. The values were 1.0 eV off, and the worst, one each of TiO₂ and ZnO, 2.5 eV. Three changes of channel on silica were 0.95 eV off, against 0.57. Six conduction edges by internal photoemission were from 0.4 eV too low to 1.4 eV too high. These figures are from before hydrogen was tethered to the anions in the melt. The channel's gap, which the barrier for electrons subtracts, is unchecked, as are the density, the permittivity and the bonds.", "properties": {}}, "caveats": ["A stack has a gap if r²SCAN gives it over 0.3 eV at its one k-point. The others are averaged in, and the mean is unsound if they are the majority.", "By our own rule, a cell is partly crystallised if its cations' strongest Bragg peak is over half a perfect crystal's. Glassy ones have 0.15 to 0.4 of it, and some lie between.", "The hybrid's gaps of these glasses can miss those of real films by about 2 eV either way. Silica's is 9.9 eV against a measured 8.9 (Afanas'ev and Stesmans, 2000).", "The quick quench leaves defects in some films, such as molecules of water, or silicon with under four anions."], "caution": "Some of these results are doubtful; see the notes after them.", "against_photoemission": "This very pair wasn't compared. In the check's SiO₂ on monolayer MoS₂, the insulator's conduction edge over the channel's valence edge is 1.41 eV above one group's measured value. In the check's SiO₂ on multilayer MoS₂, the insulator's conduction edge over the channel's valence edge is 0.97 eV above one group's measured value. Nitrogen moves the valence edge, and this design may miss by another amount.", "percent_of_stacks_with_a_gap": 83.333, "channel_gap_ev": 2.088, "values": {"electron_barrier_ev": 2.724, "hole_barrier_ev": 1.15, "insulator_gap_ev": 5.962, "density_g_cm3": 2.606, "optical_permittivity": 2.988}, "standard_errors_of_sampling": {"electron_barrier_ev": 0.141, "hole_barrier_ev": 0.189, "insulator_gap_ev": 0.192, "density_g_cm3": 0.036, "optical_permittivity": 0.034}, "standard_deviation_between_stacks_ev": 0.292, "with_the_glass_edges_from": {"r2scan": {"electron_barrier_ev": 1.953, "hole_barrier_ev": -0.25}, "hse06": {"electron_barrier_ev": 2.187, "hole_barrier_ev": 0.421}, "dielectric_dependent_pbe0_at_rest": {"electron_barrier_ev": 2.823, "hole_barrier_ev": 1.267}}, "tests_of_the_structures": {"stacks": {"calculated": 16, "passed": 6, "polarised": 10}, "cells_of_the_glass": {"calculated": 6, "passed": 6}}, "estimate_for_four_sheets": {"how": "No such stack was calculated. Four free sheets' edges are placed by the potentials at their outermost sheet's atoms, in the monolayer's line-up. They are from a 6×6 k-mesh, which can widen the gap by about 0.1 eV.", "electron_barrier_ev": 2.732, "hole_barrier_ev": 1.69, "channel_gap_ev": 1.541}, "definitions": "The barrier for holes is the channel's valence edge less the insulator's, and that for electrons is the insulator's conduction edge less the channel's. By our own rule, the glass's valence edge passes over one filled level for every 20 anions, which in oxides usually puts it 0.2 to 0.7 eV under the highest, and with nitrogen can put it further. Its conduction edge passes over up to as many empty levels that are spread over fewer than ten atoms.", "notes_on_the_results": {"caveats": ["The barriers rest on the dipoles of the film's faces, which the potential and the assumed amount of hydrogen set, and the standard errors leave that out. The potential feels no long-range field, and nothing keeps a film unpolarised. So a stack's barriers are for the film's middle, between faces whose own can differ by up to 1 eV in the stacks that count. An insulator that is grown on a sheet may meet it quite differently, and its screening of the sheet's gap isn't included."]}, "run_times": ["r²SCAN and HSE06 on the channel in our DFT code, 2 runs (3 to 12 atoms): 8 to 30 s each on 16 vCPUs (AMD EPYC, Intel Xeon).", "melt, quench and vibrations of the glass with PET-MAD, 6 runs (124 atoms): 2,562 to 3,800 s each on 4 vCPUs (AMD EPYC).", "r²SCAN relaxation of the glass in our DFT code, 6 runs (124 atoms): 82 to 322 s each on 16 vCPUs (AMD EPYC, Intel Xeon).", "levels of the glass in our DFT code, once with HSE06 and twice with dielectric-dependent PBE0, 6 runs (124 atoms): 240 to 288 s each on 16 vCPUs (AMD EPYC).", "melt and quench of the film with PET-MAD, 16 runs (150 atoms): 2,241 to 3,450 s each on 4 vCPUs (AMD EPYC).", "relaxation of the sheet on the film with PET-MAD and D3, 16 runs (186 atoms): 435 to 943 s each on 4 vCPUs (AMD EPYC).", "r²SCAN+rVV10 relaxation of the stack in our DFT code, 16 runs (186 atoms): 49 to 140 s each on 16 vCPUs (AMD EPYC, Intel Xeon)."]}